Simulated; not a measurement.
{"formula": "Ba6Pd3Au", "space_group": "P2_1/m", "property": "plasma frequency and Fermi velocity", "method": {"name": "r²SCAN", "program": "The DFT code and BoltzTraP2 26.3.1", "known_error": "In our tests on 28 metals, its plasma frequencies missed the measured ones by 13% in the median and were mostly too high, most of all in the magnets Fe and FeSn, at 1.7 and 2.6 times the measured."}, "notes": ["BoltzTraP2 interpolated the bands from 4350 irreducible k-points. The sums over the Fermi surface are at 300 K, without spin–orbit coupling. The plasma frequency is Drude's, unscreened. All electrons are taken to have one mean free path λ, which isn't calculated. Correlations that make electrons heavier are left out."], "structure": {"cell": {"a": 13.239, "b": 4.632, "c": 13.379, "beta": 109.65}, "sites": [["Ba", "2e", 0.0415, 0.25, 0.3938], ["Ba", "2e", 0.1054, 0.25, 0.9389], ["Ba", "2e", 0.3851, 0.25, 0.5407], ["Ba", "2e", 0.573, 0.25, 0.9048], ["Ba", "2e", 0.7114, 0.25, 0.246], ["Ba", "2e", 0.7683, 0.25, 0.736], ["Pd", "2e", 0.0609, 0.25, 0.165], ["Pd", "2e", 0.3427, 0.25, 0.9209], ["Pd", "2e", 0.7986, 0.25, 0.5031], ["Au", "2e", 0.4485, 0.25, 0.303]], "relaxed_in": "r²SCAN", "starting_structure": "a calculated one from the Alexandria database"}, "values": {"plasma_frequency_eV": 1.45, "rms_fermi_velocity_1e5_m_per_s": 2.16, "resistivity_times_mean_free_path_1e-16_ohm_m2": 55.5, "lowest_plasma_frequency_eV": 1.15, "highest_plasma_frequency_eV": 1.69, "resistivity_times_mean_free_path_along_best_axis_1e-16_ohm_m2": 44.0, "resistivity_times_mean_free_path_along_worst_axis_1e-16_ohm_m2": 79.0}, "ground_state": {"method": "r²SCAN", "program": "dft", "energy_above_hull_meV_per_atom": 28, "magnetic_order": "none"}, "notes_on_the_results": {"notes": ["The plasma frequency is 1.69 eV along c, 1.46 normal to the bc plane and 1.15 along b, with a root mean square of 1.45. On their own k-mesh, these sums have 0.67 states per eV and atom at the Fermi level.", "The resistivity times λ is 44.0 × 10⁻¹⁶ Ω m² at 2° from c, 53.6 at 2° from the normal to the bc plane and 79.0 along b, with a harmonic mean of 55.5."]}, "run_times": {"this_property": ["r²SCAN single point with band energies, 18 runs (20 atoms, 60 k-points): from 21 s (bands at 30 k-points) to 5.7 min (bands at 725 k-points) on 16 vCPUs, summing to 41 min.", "BoltzTraP2, band interpolation and Boltzmann transport, 5 runs (20 atoms, 9 bands): from 2 s (80 irreducible k-points) to 10 s (1,534 irreducible k-points) on 4 vCPUs (AMD EPYC), summing to 20 s.", "BoltzTraP2, band interpolation and Boltzmann transport (20 atoms, 9 bands, 4,350 irreducible k-points): 46 s on 32 vCPUs (Intel Xeon).", "Together these used 11 vCPU-hours."]}}